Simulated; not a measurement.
{"property": "energy of a planar fault", "host": "NbSi2", "host_structure": "C40", "fault": "stacking fault on (0 0 0 1), with a shift of 1/6[2 -1 -1 0]", "series": ["The stacking fault on (0 0 0 1), with a shift of 1/6[2 -1 -1 0] in C40 crystals", "Planar faults in C40 NbSi2"], "definition": "The energy is the excess over the perfect crystal, for each unit of the fault's area.", "method": "r²SCAN, with plane waves and PAW, in a periodic cell of 36 atoms with no vacuum, and one fault in its 26 Å. The learned potential PET-MAD relaxed 4 shaken starts, and 4 in cells doubled in the plane. r²SCAN relaxed the ideal structure, the potential's lowest and a shake of the best, with the atoms and the cell's third vector free. No atom was added or removed. The plane waves faded out smoothly about a cutoff of 330 eV, with Gaussian smearing of 0.2 eV, and energies are taken to zero width. It was relaxed on 9×9×2 (generalised) k-points, and its energy is on 17×17×3 (generalised). The DFT code's search for lower electronic states ran on each final structure, on the coarser mesh, and included magnetic ones. PBEsol, RPBE and LDA repeated it as single points on r²SCAN's structures, at 300, 300 and 300 eV. The structures were scaled by 0.996 for PBEsol, 1.009 for RPBE and 0.991 for LDA, which brings the pure host to that functional's own volume. There is no spin–orbit coupling, and no vibration or temperature. Neighbours are listed out to 3.12 Å, or to 1.22 times the nearest one's distance if that is more.", "known_errors": "This method missed its check against measurements. On 15 faults in eight ordered metals the median error was 41% (57 mJ/m²), 13 were too high, seven of them twofold or more, and only 52 of 75 pairs were in the right order. Cells half as long again moved 14 faults' energies by 1.2 mJ/m² (0.5%) on average, and at most by 9 (2.5%). A search with about three times the starts changed none of 19 boundaries drawn at random. A metal's expansion is an estimate, corrected by the finer mesh's stress and a guessed stiffness, and can differ by 0.05 Å from its relaxed structure's.", "fault_energy_mJ_per_m2": {"r2SCAN": 424, "PBEsol": 404, "RPBE": 384, "LDA": 417}, "agreement": "The methods agree on the sign. They span 40, or 10% of their mean size.", "at_the_fault_r2SCAN": {"energy_for_each_cell_of_the_plane_meV": 526.3, "area_of_that_cell_ang2": 19.9, "on_the_coarser_mesh_mJ_per_m2": 407, "expansion_along_the_normal_ang": 0.1, "nearest_inequivalent_atoms": [{"element": "Si", "height_ang": -3.32, "neighbours_ang": "1 Si at 2.544, 1 Si at 2.566, 1 Nb at 2.587, 1 Si at 2.590, 1 Nb at 2.611, 1 Nb at 2.720, 1 Nb at 2.729, 1 Si at 2.853, 1 Nb at 2.856, 1 Si at 2.868", "bader_charge_e": -0.46}, {"element": "Nb", "height_ang": -3.31, "neighbours_ang": "2 Si at 2.623, 2 Si at 2.631, 2 Si at 2.720, 2 Si at 2.729, 2 Si at 2.856", "bader_charge_e": 0.9}, {"element": "Nb", "height_ang": -1.16, "neighbours_ang": "2 Si at 2.587, 2 Si at 2.684, 2 Si at 2.711, 2 Si at 2.726, 2 Si at 2.871", "bader_charge_e": 0.9}, {"element": "Si", "height_ang": -1.11, "neighbours_ang": "2 Si at 2.564, 1 Si at 2.598, 2 Nb at 2.633, 1 Nb at 2.711, 1 Nb at 2.726, 1 Si at 2.862, 1 Nb at 2.871, 1 Si at 2.890", "bader_charge_e": -0.43}, {"element": "Nb", "height_ang": 1.11, "neighbours_ang": "2 Si at 2.635, 2 Si at 2.644, 2 Si at 2.752, 2 Si at 2.759, 2 Si at 2.793", "bader_charge_e": 0.88}, {"element": "Si", "height_ang": 1.13, "neighbours_ang": "2 Si at 2.600, 1 Nb at 2.670, 1 Nb at 2.684, 1 Si at 2.718, 1 Nb at 2.752, 1 Nb at 2.759, 1 Si at 2.786, 1 Nb at 2.793, 1 Si at 2.800", "bader_charge_e": -0.47}, {"element": "Si", "height_ang": 3.35, "neighbours_ang": "1 Si at 2.554, 1 Si at 2.602, 1 Si at 2.613, 1 Nb at 2.635, 1 Nb at 2.644, 1 Nb at 2.708, 1 Nb at 2.753, 1 Si at 2.806, 1 Nb at 2.846, 1 Si at 2.892", "bader_charge_e": -0.42}, {"element": "Nb", "height_ang": 3.4, "neighbours_ang": "2 Si at 2.586, 2 Si at 2.670, 2 Si at 2.708, 2 Si at 2.753, 2 Si at 2.846", "bader_charge_e": 0.9}]}, "starts_on_the_coarser_mesh_r2SCAN": [{"start": "the ideal structure", "atoms": 36, "energy_mJ_per_m2": 406, "sideways_move_from_the_ideal_ang": 0.0, "ended": "as the one given"}, {"start": "the potential's lowest", "atoms": 36, "energy_mJ_per_m2": 407, "sideways_move_from_the_ideal_ang": 0.0}, {"start": "a shake of the best", "atoms": 36, "energy_mJ_per_m2": 407, "sideways_move_from_the_ideal_ang": 0.0}], "perfect_crystal_r2SCAN": {"space_group": "P6_222 (180)", "unstrained_cell_to_which_the_indices_refer": {"a_ang": 4.794, "b_ang": 4.794, "c_ang": 6.583, "alpha": 90.0, "beta": 90.0, "gamma": 120.0}, "bulk_modulus_at_fixed_shape_and_sites_GPa": 185, "atoms": [{"element": "Nb", "neighbours_ang": "4 Si at 2.613, 4 Si at 2.735, 2 Si at 2.835", "bader_charge_e": 0.9}, {"element": "Si", "neighbours_ang": "2 Si at 2.559, 2 Nb at 2.613, 1 Si at 2.634, 2 Nb at 2.735, 1 Nb at 2.835, 2 Si at 2.837", "bader_charge_e": -0.45}]}, "structure_r2SCAN": {"space_group": "C2 (5)", "cell_ang": [[4.794, 0.0, 0.0], [2.397, 4.152, 0.0], [-1.198, 2.076, 26.428]], "atoms_ang": ["Nb 3.595 2.076 1.054", "Si 6.051 3.494 1.054", "Si 1.140 0.658 1.054", "Nb 4.794 4.152 3.248", "Si 4.794 1.317 3.248", "Si 2.397 2.835 3.248", "Nb 1.198 2.076 5.441", "Si 3.538 3.493 5.444", "Si 3.653 0.658 5.444", "Nb 3.595 2.076 7.643", "Si 6.052 3.489 7.638", "Si 1.139 0.663 7.638", "Nb 4.794 4.152 9.842", "Si 0.005 1.295 9.825", "Si 2.392 2.856 9.825", "Nb 1.198 2.076 11.984", "Si 3.587 3.357 12.041", "Si 6.001 4.947 12.041", "Nb 2.397 4.152 14.253", "Si 2.401 1.359 14.274", "Si 4.790 2.793 14.274", "Nb 1.198 2.076 16.547", "Si 3.570 3.382 16.494", "Si 6.018 4.921 16.494", "Nb 4.794 4.152 18.697", "Si 2.332 5.565 18.704", "Si 2.462 2.739 18.704", "Nb 2.397 4.152 20.897", "Si 4.849 5.572 20.893", "Si -0.055 2.731 20.893", "Nb 1.198 2.076 23.094", "Si 3.596 3.392 23.092", "Si 1.198 4.911 23.092", "Nb 4.794 4.152 25.288", "Si 2.339 5.569 25.287", "Si 2.455 2.734 25.287"]}, "run_times": ["r²SCAN relaxation of the perfect crystal, in the DFT code (9 atoms): 48 s on 8 vCPUs (AMD EPYC).", "a search of a boundary's structures on the learned potential PET-MAD (36 atoms): 38 s on 16 vCPUs (AMD EPYC).", "r²SCAN relaxation of a fault, with single points of it and of the perfect crystal, in the DFT code (36 atoms): 569 s on 16 vCPUs (AMD EPYC).", "PBEsol search for the perfect crystal's volume, in the DFT code (9 atoms): 17 s on 8 vCPUs (AMD EPYC).", "PBEsol single points on r²SCAN's structures, in the DFT code (36 atoms): 94 s on 16 vCPUs (AMD EPYC).", "RPBE search for the perfect crystal's volume, in the DFT code (9 atoms): 14 s on 8 vCPUs (AMD EPYC).", "RPBE single points on r²SCAN's structures, in the DFT code (36 atoms): 135 s on 16 vCPUs (AMD EPYC).", "LDA search for the perfect crystal's volume, in the DFT code (9 atoms): 15 s on 8 vCPUs (AMD EPYC).", "LDA single points on r²SCAN's structures, in the DFT code (36 atoms): 95 s on 16 vCPUs (AMD EPYC)."]}